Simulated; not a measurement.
{"formula": "Tb3Cu4Si4", "space_group": "Immm", "property": "electron–phonon coupling and superconductivity", "method": {"name": "Harmonic phonons and their coupling to the electrons by linear response in r²SCAN, without spin–orbit coupling, and then the isotropic Eliashberg equations, with an assumed μ* of 0.13, the conventional value (arXiv:cond-mat/9604124), which we take at the phonons' root mean square energy", "program": "our DFT code", "known_error": "In our tests on 39 superconductors it gave 0.3 to 5.5 times the measured transition temperature, and typically 1.3 times, on 20 its λ was typically 1.5 times the value inferred from experiment, and a few metals that hardly superconduct, or don't, got transitions of up to 12 K, but no crystal in those tests has 4f moments."}, "notes": ["The mesh of phonons stands for a supercell 12 Å wide. The electrons' smearing of 0.4 eV, with which the phonons were calculated, can hide a weak charge-density wave. For the sums over the Fermi surface, the phonons and their coupling were interpolated onto a much denser mesh.", "The 4f moments of Tb, which would break the pairs and could remove any transition, are left out.", "A transition temperature of zero means that none was found down to 0.1 K.", "The remaining notes are on the crystal's structure and ground state.", "A real form can lie above another if it is made at high pressure or temperature. DFT can also misrank two forms, as r²SCAN puts rutile above anatase, and hcp Co above bcc.", "Tb is calculated as trivalent, with its 4f electrons held in the core, so their moment and levels are left out. Its PAW file is pslibrary's, regenerated with an added f projector that was set by agreement with VASP."], "caution": "Some of these results are doubtful; see the notes after them.", "structure": {"cell": {"a": 4.137, "b": 6.521, "c": 13.692}, "sites": [["Tb", "2a", 0, 0, 0], ["Tb", "4j", 0.5, 0, 0.3692], ["Cu", "8l", 0, 0.3105, 0.3317], ["Si", "4h", 0, 0.1841, 0.5], ["Si", "4i", 0, 0, 0.2158]], "relaxed_in": "r²SCAN", "starting_structure": "a measured one from the Crystallography Open Database"}, "values": {"electron_phonon_coupling_lambda": 0.17, "lambda_by_the_element_that_moves": {"Tb": 0.05, "Cu": 0.06, "Si": 0.06}, "three_lowest_branches_share_of_lambda_percent": 15, "most_strongly_coupled_share_of_the_zone_that_gives_half_of_lambda_percent": 28, "superconducting_temperature_without_4f_moments_K": 0.0, "superconducting_temperature_at_other_mu_star_without_4f_moments_K": {"0.10": 0, "0.16": 0}, "superconducting_temperature_anisotropic_without_4f_moments_K": 0.0, "sommerfeld_coefficient_with_phonon_enhancement_mJ_per_K2_per_mol_of_formula_units": 6.0, "states_of_both_spins_at_fermi_level_per_eV_per_atom": 0.2, "plasma_energy_eV": 3.2, "root_mean_square_fermi_speed_1e6_m_per_s": 0.57, "coupling_weighted_logarithmic_mean_phonon_energy_meV": 18, "coupling_weighted_root_mean_square_phonon_energy_meV": 24, "lambda_times_mean_square_phonon_energy_meV2": 99, "phonon_energy_below_which_half_of_lambda_lies_meV": 16, "highest_phonon_energy_meV": 50}, "ground_state": {"method": "r²SCAN", "program": "our DFT code", "energy_above_hull_meV_per_atom": 13, "magnetic_order_without_4f_moments": "none"}, "notes_on_the_results": {"notes": ["With an eighth of the points on the mesh for the Fermi surface, λ comes out within 1%. The full mesh's density of states is within 3% of the converged one. The phonons' own mesh wasn't refined. The phonons were calculated directly at none of the wavevectors that would double the primitive cell, so an instability there could be missed.", "The remaining notes are on the crystal's structure and ground state.", "Another structure of this formula, one from Alexandria in space group Immm too but with its atoms arranged differently, lies 13 meV per atom below the crystal."]}, "run_times": {"this_property": ["Our DFT code, r²SCAN single point, 2 runs (11 atoms): 10 s (48 k-points) and 34 s (480 k-points) on 4 vCPUs (Intel Xeon).", "Our DFT code, r²SCAN relaxation (11 atoms, 192 k-points, 4 steps): 5 s on 16 vCPUs (AMD EPYC).", "Our DFT code, r²SCAN DFPT electron–phonon coupling with its ground state, Boltzmann resistivity and Eliashberg equations (11 atoms, 243 k-points, 9-point q-mesh, 4,608-point fine k- and q-mesh): 70 min on 60 vCPUs (Intel Xeon).", "Together these used 70 vCPU-hours."]}}